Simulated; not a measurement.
{"formula": "CsNiI3", "space_group": "P6_3/mmc", "property": "Bader charges", "method": {"name": "r²SCAN+U+rVV10 (U = 2.4 eV on Ni), with Bader's analysis of the density", "program": "our DFT code", "known_error": "In our tests on over 100 crystals, our DFT code's and VASP's mean charges of an element differed by 0.01 e in the median, and by about 0.3 e at most, in perchlorates, where our DFT code's match a calculation with all the electrons."}, "notes": ["A Bader charge is not an oxidation state: in a salt it's usually smaller, and in an alloy it also counts how the atoms share the space.", "Our own script averages the atoms' charges, and gives any maximum of the density on a bond between two like atoms of a non-metal or metalloid to those atoms.", "The values leave out spin–orbit coupling.", "The remaining notes are on the crystal's structure and ground state.", "In our tests on five chlorides and bromides, the gap in r²SCAN with a U was up to 1.5 eV too narrow.", "With spin–orbit coupling a gap in r²SCAN+U+rVV10 is usually too narrow, so it needn't be nearer the real one than the gap without.", "r²SCAN+U+rVV10 can choose the wrong magnetic order, or give one to a crystal that really has none."], "caution": "The crystal's structure or ground state is in some doubt; see the notes after the results.", "values": {"mean_charges_e": {"Cs": 0.84, "Ni": 0.81, "I": -0.55}, "mean_basin_volumes_Å3": {"Cs": 39.4, "Ni": 12.4, "I": 44.4}}, "structure": {"cell": {"a": 7.987, "c": 6.699}, "sites": [["Cs", "2c", "1/3", "2/3", 0.25], ["Ni", "2a", 0, 0, 0], ["I", "6h", 0.84, 0.68, 0.25]], "relaxed_in": "r²SCAN+U+rVV10 (U = 2.4 eV on Ni)", "starting_structure": "a measured one from the Crystallography Open Database"}, "ground_state": {"method": "r²SCAN+U+rVV10", "program": "our DFT code", "energy_above_hull_meV_per_atom": 0, "magnetic_order": "antiferromagnetic"}, "notes_on_the_results": {"notes": ["The remaining notes are on the crystal's structure and ground state.", "The ground state's band edges weren't searched for again with spin–orbit coupling, so its gap with that may be too wide."]}, "run_times": {"this_property": ["Our DFT code, r²SCAN+U+rVV10 single point with Bader charges (20 atoms, 108 k-points, spin-polarised): 1.9 min on 16 vCPUs (AMD EPYC)."]}}